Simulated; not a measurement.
{"formula": "MgZn4Se5", "space_group": "P3m1", "property": "lattice thermal conductivity", "of": {"temperature_K": 300}, "method": {"name": "the phonons' Boltzmann equation with three-phonon, four-phonon and isotope scattering, and wave-like tunnelling between branches, on forces from r²SCAN", "program": "The DFT code, phono3py 4.13 and FourPhonon 1.3, with our own scripts for the force constants", "known_error": "In our test of r²SCAN near 300 K on 44 crystals that are bonded in three dimensions, it lay typically 13% above single crystals' measured values and 50% above polycrystals', and one in ten was off by a factor of 2."}, "notes": ["Mg and Zn are ordered here on sites with like surroundings, over which a real sample may mix them at random. The conductivity is the ordered model's. Scattering by disorder is left out, so the disordered alloy's may be several times lower, above all where it mixes unlike masses.", "The conductivity is a mean over directions, for the perfect lattice as it is at 0 K, whether or not that survives to this temperature.", "The force constants were fitted to the forces in 70 randomly displaced supercells, with Born charges found by perturbation theory with r²SCAN.", "The strongest bonds set the cubic forces' share, which says little of a loosely held atom.", "The carriers' medians are weighted by the heat that each mode carries, and that of the free path needn't be the product of the other two. These medians follow whichever modes still carry the heat, so more scattering can raise them.", "Branches are counted from the lowest at each wavevector.", "The phonons' mesh has 363 wavevectors, and a listed mode's share of the heat is that of all its equivalent wavevectors together. The modes nearest Γ also stand for the longer waves that the mesh misses, so their shares, and those of the lowest frequencies, depend on the mesh.", "Tunnelling between branches is in the conductivity, and is left out of the shares of the heat and of the medians.", "This cell is nearly made up of copies of a smaller one, whose branches it folds together, so tunnelling's share isn't settled. In our test, on structures that a learned potential relaxed and with its forces, practically pure MgO, Si and AlN in cells of 16 to 64 atoms got 11 to 25% less conductivity than in their own cells, and up to 22% of it counted as tunnelling, against under 1%.", "An element's sites are numbered in the order in which the structure lists them.", "Wavevectors q are in the reciprocal axes of the conventional cell.", "The remaining notes are on the crystal's structure and ground state.", "The gap in r²SCAN is typically 20 to 30% too narrow, by our tests."], "caution": "Some of these results are doubtful; see the notes after them.", "values": {"conductivity_W_per_m_K": 12, "conductivity_by_axis_W_per_m_K": {"a": 14, "b": 14, "c": 8.8}, "isotopically_pure_conductivity_W_per_m_K": 13, "conductivity_in_100_nm_grains_W_per_m_K": 6.1, "conductivity_by_axis_within_one_100_nm_grain_W_per_m_K": {"a": 7.3, "b": 7.3, "c": 3.8}, "frequency_below_which_heat_is_carried_in_100_nm_grains_cm-1": {"50%": 65, "90%": 119}, "percent_of_heat_by_the_lowest_three_branches_in_100_nm_grains": 19, "lattice_thermal_diffusivity_mm2_per_s": 7.2, "isochoric_heat_capacity_MJ_per_m3_K": 1.67, "heat_carriers": {"median_free_path_nm": 84, "median_speed_km_per_s": 2.1, "median_lifetime_ps": 42, "percent_of_heat_capacity_that_carries_half_the_heat": 1.7}, "frequency_below_which_heat_is_carried_cm-1": {"50%": 48, "90%": 95}, "percent_of_heat_by_frequency_cm-1": {"0 to 20": 10, "20 to 40": 28, "40 to 60": 26, "60 to 80": 19, "80 to 100": 9, "100 to 120": 3, "120 to 140": 1, "over 140": 4}, "percent_of_heat_by_branch": {"1": 13, "2": 11, "3": 6, "4": 7, "5": 6, "6": 3, "7 to 60": 55}, "modes_that_carry_the_most_heat": [{"branch": 7, "at": "q = (1/11, 0, 0)", "equivalent_wavevectors": 6, "frequency_cm-1": 39, "speed_km_per_s": 4.3, "lifetime_ps": 78, "percent_of_heat": 4.1}, {"branch": 8, "at": "q = (0, 1/11, 1/3)", "equivalent_wavevectors": 6, "frequency_cm-1": 41, "speed_km_per_s": 4.1, "lifetime_ps": 75, "percent_of_heat": 3.1}, {"branch": 1, "at": "q = (1/11, 0, 1/3)", "equivalent_wavevectors": 6, "frequency_cm-1": 21, "speed_km_per_s": 2.2, "lifetime_ps": 220, "percent_of_heat": 2.8}, {"branch": 1, "at": "q = (1/11, 0, 0)", "equivalent_wavevectors": 6, "frequency_cm-1": 19, "speed_km_per_s": 2.1, "lifetime_ps": 180, "percent_of_heat": 2.4}, {"branch": 8, "at": "q = (1/11, 0, 1/3)", "equivalent_wavevectors": 6, "frequency_cm-1": 41, "speed_km_per_s": 4.0, "lifetime_ps": 57, "percent_of_heat": 2.2}, {"branch": 1, "at": "q = (0, 1/11, 1/3)", "equivalent_wavevectors": 6, "frequency_cm-1": 20, "speed_km_per_s": 2.2, "lifetime_ps": 180, "percent_of_heat": 2.2}, {"branch": 5, "at": "q = (0, 0, 1/3)", "equivalent_wavevectors": 2, "frequency_cm-1": 16, "speed_km_per_s": 4.9, "lifetime_ps": 300, "percent_of_heat": 1.9}, {"branch": 2, "at": "q = (1/11, 0, 0)", "equivalent_wavevectors": 6, "frequency_cm-1": 19, "speed_km_per_s": 2.1, "lifetime_ps": 150, "percent_of_heat": 1.9}], "heat_capacity_weighted_anharmonic_linewidth_percent_of_frequency": 0.86, "cubic_forces_at_classical_thermal_displacements_percent_of_harmonic": 22, "four_phonon_percent_of_heat_carrying_phonons_scattering": 15, "tunnelling_percent_of_conductivity": null}, "structure": {"cell": {"a": 4.038, "c": 33.209}, "sites": [["Mg", "1a", 0, 0, 0], ["Mg", "1a", 0, 0, 0.2048], ["Zn", "1a", 0, 0, 0.4056], ["Zn", "1a", 0, 0, 0.6024], ["Zn", "1a", 0, 0, 0.7991], ["Zn", "1b", "1/3", "2/3", 0.1023], ["Zn", "1b", "1/3", "2/3", 0.3072], ["Zn", "1b", "1/3", "2/3", 0.504], ["Zn", "1b", "1/3", "2/3", 0.7008], ["Zn", "1b", "1/3", "2/3", 0.8974], ["Se", "1a", 0, 0, 0.1271], ["Se", "1a", 0, 0, 0.3315], ["Se", "1a", 0, 0, 0.5283], ["Se", "1a", 0, 0, 0.7251], ["Se", "1a", 0, 0, 0.9222], ["Se", "1b", "1/3", "2/3", 0.0285], ["Se", "1b", "1/3", "2/3", 0.2334], ["Se", "1b", "1/3", "2/3", 0.4299], ["Se", "1b", "1/3", "2/3", 0.6267], ["Se", "1b", "1/3", "2/3", 0.8234]], "relaxed_in": "r²SCAN", "starting_structure": "a calculated one from the Alexandria database"}, "ground_state": {"method": "r²SCAN", "program": "dft", "energy_above_hull_meV_per_atom": 14, "magnetic_order": "none"}, "notes_on_the_results": {"notes": ["The conductivity would be 19% higher without four-phonon scattering, and 3% lower in the relaxation-time approximation.", "Our own correction for the longest sound waves, which phono3py's mesh samples poorly, gives 8% of the conductivity.", "The grains' walls are taken to scatter every phonon. The conductivity in grains includes 0.22 W/(m K) of tunnelling, which was calculated again with the walls' scattering added to the modes' widths. The values by axis within one grain include tunnelling.", "By the fitted force constants, the lowest optical mode at Γ is 20 cm⁻¹, moving the atoms mostly perpendicular to c, with 57% of its kinetic energy on Se (12% on Se2 and 10% on Se5) and 41% on Zn; and the lowest mode of the waves that double the cell, at A, is 9 cm⁻¹, moving the atoms mostly perpendicular to c, with 55% of its kinetic energy on Se and 44% on Zn. Under 40 cm⁻¹ the fit can be off by tens of cm⁻¹, and can hide a weak instability. A mode can be low because its atoms are heavy, so these shares needn't show which atom is held most loosely.", "In its harmonic spectrum, by frozen waves, a mode at Γ or on the zone's boundary is too soft, beside the calculation's noise, to be sure of its frequency or that it's real."]}, "run_times": {"this_property": ["Drawing of randomly displaced supercells: 3 s on 4 vCPUs (AMD EPYC).", "r²SCAN single point, 72 runs: from 42 s (80 atoms, 4 k-points) to 8.2 min (80 atoms, 8 k-points) on 4 vCPUs, summing to 2.4 h.", "r²SCAN single point, 2 runs (100 atoms, 12 k-points): 52 to 72 s each on 16 vCPUs.", "r²SCAN DFPT permittivity and Born charges with their ground state (20 atoms, 49 k-points, further k-points of its own for the field's response): 2.5 min on 16 vCPUs (AMD EPYC).", "phono3py and FourPhonon, phonon Boltzmann transport with three-phonon scattering and randomly sampled four-phonon processes, after a fit of force constants to given forces (20 atoms, 363 three-phonon q-points): 6.7 min on 16 vCPUs (AMD EPYC).", "Together these used 12 vCPU-hours."]}}